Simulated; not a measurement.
{"formula": "RuPdGaAl", "space_group": "Pmmm", "property": "Mössbauer parameters", "of": {"nucleus": "99Ru"}, "method": {"name": "r²SCAN", "program": "dft", "known_error": "In our tests its isomer shifts missed 11 measured ones by 0.06 mm/s on average, of a range of 1.9."}, "notes": ["The parameters are for atoms at rest. Velocities are for the γ ray of 89.4 keV. The coupling is eQVzz, for the excited level's tabulated quadrupole moment Q of +231 mb (Stone, IAEA, INDC(NDS)-0833, 2021).", "The isomer shift is against Ru metal, from the density at the nucleus by a straight line that is fitted to the measured shifts of 11 sites. Four of those are complex ions, which we calculated in salts of our own choice. We haven't compared this nucleus's calculated couplings with measured ones."], "structure": {"cell": {"a": 3.08, "b": 4.203, "c": 4.226}, "sites": [["Ru", "1a", 0, 0, 0], ["Pd", "1g", 0, 0.5, 0.5], ["Ga", "1f", 0.5, 0.5, 0], ["Al", "1d", 0.5, 0, 0.5]], "relaxed_in": "r²SCAN", "starting_structure": "a calculated one from the Alexandria database"}, "values": {"sites": {"Ru": {"isomer_shift_mm_per_s": -0.61, "quadrupole_coupling_mm_per_s": 0.07, "Vzz_1e21_V_per_m2": 0.93, "asymmetry": 0.29, "Vzz_axis": "along a"}}}, "ground_state": {"method": "r²SCAN", "program": "dft", "energy_above_hull_meV_per_atom": 26, "magnetic_order": "none"}, "notes_on_the_results": {"notes": ["By Löwdin's projections, Ru's d orbitals hold 7.65 electrons, and dxy + dx²−y² − (dxz + dyz)/2 − dz² is +0.14, with z along the axis of Vzz. These counts move charge from anions to cations, so they compare only between sites with like neighbours, and to about 0.03 electron. A positive imbalance makes Vzz more positive, but uneven p orbitals, which aren't counted, often outweigh it."]}, "run_times": {"this_property": ["r²SCAN single point with electric field gradients, 2 runs (4 atoms): 11 s (6,916 k-points) and 24 s (17,784 k-points) on 16 vCPUs (AMD EPYC).", "r²SCAN single point (4 atoms, 3,630 k-points): 24 s on 4 vCPUs (AMD EPYC).", "Together these used 11 vCPU-minutes."]}}